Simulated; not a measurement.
{"film": "fluorosilicate glass (SiOF) with 7% F", "guest": "Pt", "charge": "0", "method": "Plane-wave PAW DFT in our DFT code, at Γ, in fixed periodic cells with one added atom of the guest. Many starts were proposed by a learned potential, and r²SCAN found every structure here, with a cutoff of 330 eV, coarse grids and a held total spin. Energies are single points at those structures, with a free spin and the program's search for lower electronic states, in r²SCAN, r²SCAN+rVV10 and PBEsol at 570 eV, and in HSE06 and DD-PBE0 at 510 eV. (The cutoffs are smooth, and the program's warnings quote their upper ends, 10% higher.) Another method may prefer another site, spin or path than r²SCAN's. DD-PBE0 is PBE0 with 1/ε∞ of exact exchange, here 0.48. A full shell with a wide gap was tested for a magnetic state only in r²SCAN. There is no spin–orbit coupling, and no thermal or zero-point term. A cell's highest filled and lowest empty Kohn–Sham levels are given where they lie at the guest, shifted for its images, which can put them outside the gap.", "cells": "The film is modelled by 5 periodic cells, with no surface, which were chosen from 12 for a low energy and a wide gap. Each was built from chosen groups, with no dangling bond, by Wooten, Winer and Weaire's bond switching on our own rough springs, at a chosen 2.1 g/cm³, so its chemistry is assumed, and a deposited film has more defects. The learned potential PET-MAD-S 1.6 then relaxed each, with or without a brief anneal, and kept whichever of 50 or more local disturbances lowered it, and r²SCAN+rVV10 relaxed it to zero stress. This record uses 3 of them.", "check_against_measurements": "This film and charge haven't been checked. In the method's main check, which it missed, singly charged ions' barriers in SiO₂ and As₂Se₃ were about a quarter too low. Six looser comparisons were from 56% too low to 31% too high, and four disputed or doubtful measurements were missed by factors of 2 to 9.", "known_errors": "Cells' barriers scatter by a median 21% of their mean. A missed chain leaves a barrier too high, and a missed site too low. Searched twice as hard from another seed, 11 barriers under 2.8 eV moved by a mean of 7% (37% at worst). Higher ones are usually too high: 11 moved by a mean of 12% (39% at worst), mostly downwards. The RPA, at r²SCAN's structures, differed from 113 full shells' barriers by a mean of 4%, and VASP's r²SCAN from 14 barriers by 1%. In cells four times as large, 9 barriers at charge +1 moved by a mean of 1.4%, and 3 other saddles weren't found again. Real films have rarer and deeper traps, and other defects, than a few small cells do.", "film_alone": {"atoms_in_a_cell": {"Si": 36, "F": 8, "O": 68}, "density_g_per_cm3": 2.2, "r²SCAN_permittivity_at_Γ_as_a_median_of_three_cells": {"static": 3.58, "optical": 2.07}, "gap_at_Γ_eV": {"r²SCAN": 6.57, "r²SCAN+rVV10": 6.45, "PBEsol": 5.86, "HSE06": 7.68, "DD-PBE0": 10.86}}, "definitions": "A cell's barrier is the highest top on the lowest chain of hops found that takes the guest from its lowest site to a site at least 10 Å away, and counts from the lowest site. The search, in r²SCAN, pulled the guest from the low sites in many directions, ran elastic bands between some of them, converged the saddles that mattered, and relaxed to both sides of each. The other methods were run only at the first site and r²SCAN's one or two highest tops, so they can miss their own highest. It's that atom's own barrier, with no field and no other defect. The charge is the whole cell's, and the barrier has no correction for its images. The film's strain energy is that of its atoms as they stand, with the guest taken away, over the untouched film. Its lasting change compares the last site with the first, each emptied and relaxed. Two of the film's atoms count as bonded up to 0.33 Å over their covalent radii's sum, unless both are Si, Ge, B or P and they share two or more N, O or C neighbours. A bond is listed as broken or made only if their distance also changes by over 0.5 Å, and a metal's contacts with metals, Si or Ge aren't listed.", "this_charge's_mean_energy_over_the_stablest_at_mid-gap_eV": {"r²SCAN": 0.0, "HSE06": 0.0}, "mean_barrier_eV": {"r²SCAN": 1.39, "r²SCAN+rVV10": 1.36, "PBEsol": 1.39, "HSE06": 1.42, "DD-PBE0": 1.4}, "methods_spread_percent_of_r²SCAN's": 4, "methods_agree_on_the_cells'_order": true, "rates": {"about": "log₁₀ of the rate a second of such a move, from each method's mean barrier, with an assumed prefactor of 10¹³ a second, no field, and the film and the charge unchanged. An error of 0.2 eV is 1.5 powers of ten at 400 °C.", "100 °C": {"r²SCAN": -5.8, "r²SCAN+rVV10": -5.4, "PBEsol": -5.8, "HSE06": -6.2, "DD-PBE0": -5.9, "r²SCAN's_slowest_and_fastest_cells": [-7.5, -4.1]}, "400 °C": {"r²SCAN": 2.6, "r²SCAN+rVV10": 2.8, "PBEsol": 2.6, "HSE06": 2.4, "DD-PBE0": 2.5, "r²SCAN's_slowest_and_fastest_cells": [1.6, 3.5]}}, "by_cell": {"cell 1": {"search": "264 pulls and 13 bands met 135 sites and 25 converged saddles, in 7,614 force calls, of which the last 3,823 gained little or nothing.", "barrier_eV": {"r²SCAN": 1.27, "r²SCAN+rVV10": 1.29, "PBEsol": 1.35, "HSE06": 1.2, "DD-PBE0": 1.21}, "r²SCAN": {"lowest_site": {"film's_bonds_changed": "none", "neighbours_Å": "O 2.02, O 2.12, Si 2.35", "guest's_Bader_charge_e": -0.13, "cell's_moment_μB": 0, "highest_filled_level": {"over_the_film's_valence_edge_eV": 2.48, "share_on_the_guest": 0.84}, "lowest_empty_level": {"over_the_film's_valence_edge_eV": 6.16, "share_on_the_guest": 0.33}, "film's_strain_energy_eV": 1.86, "atoms_within_3.6_Å_of_the_guest_xyz": "O -0.67 1.90 -0.19; O 0.83 -1.95 0.15; Si 0.94 1.91 -0.98; O 2.50 1.35 -1.05; Si 0.73 -2.43 1.74; O -0.68 -1.95 2.30; Si -1.09 2.78 1.15; O 0.47 1.98 -2.56; O -0.35 -0.39 -3.24; Si 1.98 -2.48 -0.93; O 2.23 1.30 2.14; O 0.02 0.34 3.40; O 2.97 -1.29 -1.31; O 0.06 2.74 2.28; Si 0.93 1.62 3.05"}, "highest_top": {"distance_from_the_lowest_site_Å": 6.2, "film's_bonds_changed_since_then": "none", "neighbours_Å": "O 2.09, F 2.39, Si 2.73", "guest's_Bader_charge_e": -0.01, "cell's_moment_μB": 0, "highest_filled_level": {"over_the_film's_valence_edge_eV": 3.11, "share_on_the_guest": 0.87}, "lowest_empty_level": {"over_the_film's_valence_edge_eV": 5.31, "share_on_the_guest": 0.51}, "film's_strain_energy_eV": 0.79, "atoms_within_3.6_Å_of_the_guest_xyz": "O 0.24 -2.00 0.56; F 0.85 1.62 -1.54; Si -1.56 0.47 2.19; O -1.79 1.79 1.27; Si 1.80 -1.99 1.12; O -2.20 -0.94 1.69; Si -0.53 -2.81 -0.67; O -0.12 0.49 2.98; O 2.70 -1.43 -0.08; O -0.14 -2.36 -2.16; O 1.88 -1.20 2.50; O -2.10 -2.66 -0.35; Si 2.36 2.15 -1.35; O 3.34 0.98 -0.90"}, "hops": [{"top_eV": 1.05, "neighbours_at_the_top_Å": "O 2.01", "next_site_eV": 0.4, "neighbours_there_Å": "O 2.05, O 2.12", "guest_moves_Å": 2.1, "film's_largest_move_Å": 0.8}, {"top_eV": 1.09, "neighbours_at_the_top_Å": "O 2.06", "next_site_eV": 0.29, "neighbours_there_Å": "O 2.05, O 2.16, Si 2.44", "guest_moves_Å": 1.8, "film's_largest_move_Å": 1.0}, {"top_eV": 1.27, "neighbours_at_the_top_Å": "O 2.09, F 2.39, Si 2.73", "next_site_eV": 0.5, "neighbours_there_Å": "O 2.09, O 2.13, Si 2.30", "guest_moves_Å": 4.2, "film's_largest_move_Å": 0.9, "lesser_sites_passed": 3}, {"top_eV": 1.19, "neighbours_at_the_top_Å": "O 1.99, Si 2.34", "next_site_eV": 0.77, "neighbours_there_Å": "O 2.05, O 2.17, Si 2.28", "guest_moves_Å": 1.4, "film's_largest_move_Å": 0.9}, {"top_eV": 1.2, "neighbours_at_the_top_Å": "O 1.98, Si 2.33", "next_site_eV": 0.6, "neighbours_there_Å": "O 2.05, O 2.13, Si 2.27", "guest_moves_Å": 1.5, "film's_largest_move_Å": 1.0}, {"top_eV": 1.08, "neighbours_at_the_top_Å": "O 2.04, Si 2.41", "next_site_eV": 0.61, "neighbours_there_Å": "O 2.12, O 2.14", "guest_moves_Å": 1.4, "film's_largest_move_Å": 0.7}], "film's_bonds_changed_at_the_end": "none", "lasting_change_in_the_film_eV": 0.0}}, "cell 2": {"search": "343 pulls and 17 bands met 171 sites and 40 converged saddles, in 12,284 force calls, of which the last 4,142 gained little or nothing.", "barrier_eV": {"r²SCAN": 1.52, "r²SCAN+rVV10": 1.48, "PBEsol": 1.44, "HSE06": 1.57, "DD-PBE0": 1.5}, "r²SCAN": {"lowest_site": {"film's_bonds_changed": {"broken": {"Si–O": 1}}, "neighbours_Å": "O 1.94, O 2.12, Si 2.23", "guest's_Bader_charge_e": -0.21, "cell's_moment_μB": 0, "highest_filled_level": {"over_the_film's_valence_edge_eV": 2.04, "share_on_the_guest": 0.76}, "lowest_empty_level": {"over_the_film's_valence_edge_eV": 5.64, "share_on_the_guest": 0.44}, "film's_strain_energy_eV": 5.59, "atoms_within_3.6_Å_of_the_guest_xyz": "O -1.36 -0.40 -1.32; O 1.71 0.44 1.18; Si -1.18 0.99 1.62; Si 1.34 2.03 1.50; Si -2.09 -1.80 -1.07; O -0.05 1.98 2.32; O -1.11 -2.90 -0.39; O 1.23 2.89 0.14; O -1.72 -0.10 2.67; O 1.78 -2.09 1.77; O -2.39 1.96 1.13; Si 2.46 -0.69 2.14; O 0.70 2.30 -2.44; Si 0.36 3.26 -1.19; O -1.23 3.23 -0.90"}, "highest_top": {"distance_from_the_lowest_site_Å": 6.6, "film's_bonds_changed_since_then": {"made": {"Si–O": 1}}, "neighbours_Å": "O 2.00, Si 2.28, O 2.55, O 2.56", "guest's_Bader_charge_e": -0.21, "cell's_moment_μB": 0, "highest_filled_level": {"over_the_film's_valence_edge_eV": 2.45, "share_on_the_guest": 0.76}, "lowest_empty_level": {"over_the_film's_valence_edge_eV": 5.08, "share_on_the_guest": 0.48}, "film's_strain_energy_eV": 2.72, "atoms_within_3.6_Å_of_the_guest_xyz": "O -0.85 0.76 -1.64; Si -2.22 0.27 -0.42; O 1.90 -1.42 0.94; O 1.11 0.63 2.23; Si 2.44 -0.01 1.55; O -2.75 -0.11 1.10; Si 0.31 1.06 -2.76; O 1.73 1.33 -2.06; O 2.92 0.93 0.34; O -2.85 -0.90 -1.38; O -0.14 -3.05 1.41; Si 0.12 1.75 2.87; O -0.80 -2.19 -2.53; Si 1.43 -2.99 1.03; Si -2.32 -0.13 2.64; O -1.34 1.10 3.07; O -3.07 1.62 -0.67; Si 3.02 1.58 -1.14"}, "hops": [{"top_eV": 1.36, "neighbours_at_the_top_Å": "O 1.93, Si 2.28, O 2.45", "next_site_eV": 0.59, "neighbours_there_Å": "O 2.05, O 2.06, Si 2.42", "guest_moves_Å": 1.7, "film's_largest_move_Å": 1.3, "lesser_sites_passed": 1}, {"top_eV": 1.35, "neighbours_at_the_top_Å": "O 2.00, Si 2.31", "next_site_eV": 0.55, "neighbours_there_Å": "O 2.00, O 2.02", "guest_moves_Å": 3.1, "film's_largest_move_Å": 0.6, "lesser_sites_passed": 2}, {"top_eV": 1.36, "neighbours_at_the_top_Å": "O 1.96, O 2.25, O 2.62", "next_site_eV": 0.4, "neighbours_there_Å": "O 2.06, O 2.08, Si 2.40", "guest_moves_Å": 1.5, "film's_largest_move_Å": 0.4, "lesser_sites_passed": 1}, {"top_eV": 1.52, "neighbours_at_the_top_Å": "O 2.00, Si 2.28, O 2.55, O 2.56", "next_site_eV": 0.78, "neighbours_there_Å": "O 1.96, O 2.13, Si 2.24", "guest_moves_Å": 2.6, "film's_largest_move_Å": 1.2, "lesser_sites_passed": 1}, {"top_eV": 1.41, "neighbours_at_the_top_Å": "O 1.95, Si 2.23", "next_site_eV": 0.38, "neighbours_there_Å": "O 2.01, O 2.06, Si 2.42", "guest_moves_Å": 1.5, "film's_largest_move_Å": 1.1, "lesser_sites_passed": 1}, {"top_eV": 1.35, "neighbours_at_the_top_Å": "O 2.02", "next_site_eV": 1.04, "neighbours_there_Å": "O 2.15, O 2.15", "guest_moves_Å": 3.1, "film's_largest_move_Å": 0.7, "lesser_sites_passed": 2}], "film's_bonds_changed_at_the_end": {"made": {"Si–O": 1}}, "lasting_change_in_the_film_eV": -0.14}}, "cell 3": {"search": "465 pulls and 16 bands met 251 sites and 61 converged saddles, in 16,561 force calls, of which the last 3,742 gained little or nothing.", "barrier_eV": {"r²SCAN": 1.37, "r²SCAN+rVV10": 1.31, "PBEsol": 1.37, "HSE06": 1.49, "DD-PBE0": 1.49}, "r²SCAN": {"lowest_site": {"film's_bonds_changed": {"broken": {"Si–O": 1}}, "neighbours_Å": "O 1.92, O 2.19, Si 2.23", "guest's_Bader_charge_e": -0.2, "cell's_moment_μB": 0, "highest_filled_level": {"over_the_film's_valence_edge_eV": 2.32, "share_on_the_guest": 0.66}, "lowest_empty_level": {"over_the_film's_valence_edge_eV": 5.59, "share_on_the_guest": 0.45}, "film's_strain_energy_eV": 5.4, "atoms_within_3.6_Å_of_the_guest_xyz": "O 1.59 0.94 0.54; O -2.03 -0.78 -0.29; Si -0.13 0.66 -2.12; Si -2.56 0.70 -0.88; O -1.69 1.16 -2.17; O 0.33 -3.09 0.52; O -2.57 1.81 0.29; O 2.23 -1.71 1.62; Si 2.99 1.25 -0.14; O -0.03 -0.52 -3.23; O 0.87 1.82 -2.58; Si 1.92 -2.85 0.53; O 2.42 -2.40 -0.92"}, "highest_top": {"distance_from_the_lowest_site_Å": 8.4, "film's_bonds_changed_since_then": {"made": {"Si–O": 1}}, "neighbours_Å": "O 2.05, Si 2.33, O 2.58", "guest's_Bader_charge_e": -0.13, "cell's_moment_μB": 0, "highest_filled_level": {"over_the_film's_valence_edge_eV": 2.79, "share_on_the_guest": 0.84}, "lowest_empty_level": {"over_the_film's_valence_edge_eV": 5.15, "share_on_the_guest": 0.48}, "film's_strain_energy_eV": 1.67, "atoms_within_3.6_Å_of_the_guest_xyz": "O -0.27 -0.20 2.02; Si -0.95 1.38 1.62; O -1.49 0.84 -1.93; O 1.45 -1.27 -1.87; O 1.48 1.32 -1.97; O -2.06 1.97 0.51; Si -1.95 2.17 -1.09; O 0.25 2.44 1.94; Si 0.14 -1.59 2.75; Si 1.46 -0.02 -2.88; O 0.07 -2.78 1.66; O 2.18 2.78 0.12; Si -1.44 -0.16 -3.23"}, "hops": [{"top_eV": 0.79, "neighbours_at_the_top_Å": "O 1.90, Si 2.23", "next_site_eV": 0.12, "neighbours_there_Å": "O 1.91, O 2.15, Si 2.23", "guest_moves_Å": 1.3, "film's_largest_move_Å": 1.0}, {"top_eV": 1.36, "neighbours_at_the_top_Å": "O 2.02, Si 2.27, O 2.47", "next_site_eV": 0.38, "neighbours_there_Å": "O 2.08, O 2.08", "guest_moves_Å": 4.0, "film's_largest_move_Å": 1.3, "lesser_sites_passed": 4}, {"top_eV": 1.14, "neighbours_at_the_top_Å": "O 2.04, Si 2.38, O 2.58", "next_site_eV": 0.48, "neighbours_there_Å": "O 1.94, O 2.19, Si 2.21", "guest_moves_Å": 0.9, "film's_largest_move_Å": 1.0, "lesser_sites_passed": 1}, {"top_eV": 1.11, "neighbours_at_the_top_Å": "O 2.12, Si 2.36, O 2.38, O 2.44", "next_site_eV": 0.36, "neighbours_there_Å": "O 2.06, O 2.07", "guest_moves_Å": 2.9, "film's_largest_move_Å": 1.0, "lesser_sites_passed": 3}, {"top_eV": 1.37, "neighbours_at_the_top_Å": "O 2.05, Si 2.33, O 2.58", "next_site_eV": 0.6, "neighbours_there_Å": "O 1.98, Si 2.21, O 2.28, O 2.55", "guest_moves_Å": 2.4, "film's_largest_move_Å": 1.0, "lesser_sites_passed": 1}, {"top_eV": 1.37, "neighbours_at_the_top_Å": "O 1.95, Si 2.19, O 2.42, O 2.54", "next_site_eV": 1.16, "neighbours_there_Å": "O 1.94, O 2.17, Si 2.21, O 2.61", "guest_moves_Å": 1.4, "film's_largest_move_Å": 1.0}], "film's_bonds_changed_at_the_end": {"broken": {"Si–O": 1}, "made": {"Si–O": 1}}, "lasting_change_in_the_film_eV": 0.0}}}, "run_times": ["further relaxations at one charge, in r²SCAN at the searches' cutoff, in our DFT code, 3 runs (113 atoms): 98 to 120 s each on one H100.", "a stretch of the search for hops, in r²SCAN at the searches' cutoff, in our DFT code, 4 runs (113 atoms): 479 to 1,641 s each on one H100.", "bands that could complete a lower chain, in r²SCAN at the searches' cutoff, in our DFT code, 3 runs (113 atoms): 36 to 58 s each on one H100.", "single points in r²SCAN, with the search for lower states, in our DFT code, 10 runs (112 to 113 atoms): 51 to 686 s each on 8 vCPUs (AMD EPYC 9755).", "single points in r²SCAN, then r²SCAN+rVV10, then PBEsol, with the search for lower states, in our DFT code, 9 runs (113 atoms): 174 to 320 s each on 8 vCPUs (AMD EPYC 9755).", "single points in HSE06, then DD-PBE0, with the search for lower states, in our DFT code, 9 runs (113 atoms): 30 to 43 s each on one H100.", "relaxations of the film with the guest taken out, in r²SCAN at the searches' cutoff, in our DFT code, 3 runs (112 atoms): 191 to 300 s each on 4 vCPUs (AMD EPYC 9755)."]}